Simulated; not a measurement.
{"formula": "AgF", "space_group": "P2_1/m", "property": "band gap", "method": {"name": "HSE06, without phonons or spin–orbit coupling, but for the values that name the coupling", "program": "dft", "known_error": "In our tests on 80 compounds of Cu or Ag, HSE06 missed the measured gap by 0.35 eV on average, and was usually too narrow."}, "notes": ["The change that spin–orbit coupling makes to the gap is from HSE06 made self-consistent with it.", "Coordinates of k are in the reciprocal axes of the conventional cell.", "The remaining notes are on the crystal's structure and ground state.", "r²SCAN puts Cu's and Ag's filled d levels too high, so such a compound's gap is typically 1 to 2 eV too narrow, and can close."], "structure": {"cell": {"a": 3.719, "b": 3.173, "c": 4.933, "beta": 99.77}, "sites": [["Ag", "2e", 0.1971, 0.25, 0.2254], ["F", "2e", 0.2997, 0.25, 0.7292]], "relaxed_in": "r²SCAN", "starting_structure": "a calculated one from the Open Quantum Materials Database"}, "values": {"band_gap_eV": 1.24, "gap_type": "indirect", "valence_top_at": "zone-boundary point k = (0, 0.5, 0)", "conduction_bottom_at": "Γ", "least_direct_gap_eV": 2.31, "least_direct_gap_at": "Γ", "band_gap_with_spin_orbit_eV": 1.19, "least_direct_gap_with_spin_orbit_eV": 2.22}, "measured": ["Measured on AgF (rocksalt, Fm-3m): band gap 2.8 eV (indirect).", "Measured on AgF (Fm-3m): band gap 2.8 eV.", "Measured on AgF (phase not stated): band gap 2.8 eV (single crystal, indirect).", "Measured on AgF (Fm-3m): smallest direct gap 4.63 eV (single crystal, direct transition at zone centre)."], "ground_state": {"method": "r²SCAN", "program": "dft", "energy_above_hull_meV_per_atom": 9, "band_gap_eV": 0.0, "magnetic_order": "none"}, "notes_on_the_results": {"notes": ["The structure was relaxed as a metal's, since r²SCAN leaves it no gap.", "The remaining notes are on the crystal's structure and ground state.", "The crystal lies 9 meV per atom above another structure of this formula, one from our own calculations in space group P6_3/mmc."]}, "run_times": {"this_property": ["HSE06 single point with band energies (4 atoms, 252 k-points, bands at 4 k-points): 6 s on 16 vCPUs (AMD EPYC).", "r²SCAN+SOC single point with band energies (4 atoms, 480 k-points, with a search for the band edges over many further k-points): 7 s on 16 vCPUs (AMD EPYC).", "HSE06+SOC single point with band energies (4 atoms, 252 k-points, bands at 1 k-point): 24 s on 16 vCPUs (AMD EPYC).", "Together these used 9.9 vCPU-minutes."]}}